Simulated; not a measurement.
{"property": "core-level binding energies and their shifts (XPS)", "surface": "hydroxylated α-Al₂O₃(0001), with 15.3 bridging OH per nm²", "species": "TiBr4 (titanium tetrabromide), adsorbed whole. Its Ti is bonded to 3 O of the surface. It accepts 6 hydrogen bonds.", "structure_from": "r²SCAN+rVV10 in our DFT code relaxed it, after a search with a learned potential. It's the lowest structure found in which the adsorbate stays whole, and its reactions, which may lead lower, weren't searched for. In that functional it lies at -1.51 eV from the clean slab and the free adsorbate.", "series": ["Core levels after adsorption of compounds of Ti on hydroxylated α-Al₂O₃(0001), with 15.3 bridging OH per nm², changing the ligands", "Core levels after adsorption of the compounds MBr4 on hydroxylated α-Al₂O₃(0001), with 15.3 bridging OH per nm², changing the central atom M", "Core levels after adsorption of TiBr4 on hydroxylated crystalline oxides, changing the oxide", "Core levels after adsorption of TiBr4 on the metals, nitrides and oxides that meet in selective deposition, changing the surface", "Core levels after adsorption of TiBr4 on α-Al₂O₃(0001), changing how the surface is ended"], "slab": "The slab was cut from the bulk crystal, with 4 Al–O₃–Al layers, of which the lowest is held. Each outer Al was replaced by three H. Its back is bare and relaxed. Here its cell has 49 Al, 84 O, 21 H, Ti and 4 Br in all, on 1.37 nm², which makes 0.73 of the added species per nm².", "definition": "A binding energy is the energy that takes one electron out of that atom's core shell, with the other electrons relaxed and the nuclei held, as in the main line of an X-ray photoelectron spectrum (XPS). It counts from the clean face's vacuum level, with the substrate's own lines held where they are on the clean face, as spectra are aligned in practice. A measured spectrum counts from the sample's Fermi level, and so lies several eV lower, so it's the distances between the lines here, the substrate's included, that compare with one. A shift is this line less the other, so that a positive one is a higher binding energy. Its initial-state part is the change in the depth of the shell's Kohn–Sham level without a hole, and its final-state part is the rest, which is negative where the hole is better screened. Satellites, multiplets and vibrations are left out.", "method": "Plane-wave PAW DFT in VASP 6.6.1, in r²SCAN, HSE06 and PBEsol, all on that one structure, with a cutoff of 450 eV, real-space projectors, Gaussian smearing of 0.05 eV, the Γ point, and the Coulomb kernel cut off across the vacuum. The PAW files are Al_GW, O, H, Ti_sv and Br_GW. Each energy is the difference of two self-consistent total energies, with and without the hole (ΔSCF). The hole is spherical and has no spin, and the rest of the core is frozen. The runs have no spin. The electron leaves the slab. Our own classical correction turns the thin slab, with a hole in every cell, into a thick solid with one hole. It treats the hole as a charge in a layered dielectric (after Komsa and Pasquarello, Phys. Rev. Lett. 110, 095505, 2013), whose permittivity is the slab's own answer to a field in r²SCAN. With a hole the bands' fillings are held, with few or no empty bands, so VASP's warnings of too few bands and of their order are expected. The energy is minimised until a step gains under 3 meV, or for at most 16 steps (twice, if those still gain over 30), in PBEsol from the ground state's orbitals, and then in each other functional from the last one's. That aims at the state which grows out of the ground state, though where the hole pulls an empty level down, electrons can drift into it. Charges are Bader's, from critic2, and count the hole's own. They're only a rough guide to a shift, since a hole makes its atom's basin swell, and the border between two atoms of one element moves easily. So a species' gain of Bader electrons overstates what the hole draws from the slab, most of all where its atom is bonded to the surface. A bond here is a distance within about 0.4 Å of the sum of two covalent radii.", "scale": "The calculation gives only differences, so each functional is made to match one measured line of each element, which no shift depends on: Ti 2p3/2 at 453.8 eV from the Fermi level in titanium (as given by the X-Ray Data Booklet), with HSE06 made to match r²SCAN on TiCl4 gas instead; Br 3d5/2 at 77.36 eV in HBr gas (as given by Beach, 1985); O 1s at 539.9 eV in H2O gas (as given by Ozaki et al., 2016); Al 2p3/2 at 72.7 eV from the Fermi level in aluminium (as given by Preobrajenski et al., 2021), with HSE06 made to match r²SCAN on AlCl3 gas instead. ", "known_errors": "Our lab check was on OH, water and small molecules on oxides, half of them on TiO₂. r²SCAN missed 14 measured shifts between two lines of one element in one sample by 0.30 eV on average, or 11% of their mean size (HSE06 by 0.31 eV and PBEsol by 0.29 eV), and by 1.1 at most, and had the right sign in 14 of the 14 of 0.2 eV or more. It missed 4 distances between lines of unlike elements by 0.34 eV on average, or 0.16% (HSE06 by 0.26 eV and PBEsol by 0.53 eV), and by 0.5 at most. That met our own marks. It had no case like this one, with such a species on this sort of substrate, so these values' errors may be larger. A transition metal's own line in a compound is less sure: r²SCAN missed 6 measured shifts of Ti, Cr, Fe and Co between gases by 0.45 eV on average, or 18% (HSE06 by 0.30 eV). The scale of Ti and Al is set in a metallic crystal, and carries over to other materials less well. On such scales r²SCAN's binding energies of gases were off from measurements by -0.1 to +0.1 eV for Sn, -1.2 to -0.3 eV for Ti, -1.1 to -0.3 eV for Cr, +0.3 to +0.4 eV for Fe and +0.2 to +0.9 eV for Co (at most 0.3%), and no other element was tested. A distance between such a line and another element's has that error too, and shifts between like compounds should be surer. On the molecules by which we chose the PAW files, r²SCAN's shifts differed on average from those of all-electron PySCF, whose whole core relaxes, by 0.09 eV for Ti (3%; 3 molecules; 0.10 eV in the final-state part alone), 0.08 eV for Br (3%; 4 molecules; 0.01 eV in the final-state part alone), 0.03 eV for O (2%; 8 molecules; 0.05 eV in the final-state part alone) and 0.15 eV for Al (6%; 6 molecules; 0.09 eV in the final-state part alone). In tests on a few insulators and semiconductors, a line moved by 0.03 eV on average and 0.16 at most with the holes twice as far apart, at the same coverage (21 holes, in PBEsol); by 0.03 eV on average and 0.10 at most with a thicker slab (9 holes, in PBEsol); by 0.01 eV on average and 0.08 at most with a finer k-mesh (15 holes, in PBEsol); by 0.03 eV on average and 0.13 at most with a cutoff of 600 eV and exact projectors (9 holes, in r²SCAN). Between our thin slabs of one compound, the distance of the substrate's own lines from each other varies by up to about 0.4 eV (0.7 in SrTiO₃). No shift of a surface species from a free molecule was checked against measurements, and such a one also has the error of the face's vacuum level. The lines are for this coverage, and include the field of the species in the other cells. In three PBEsol tests outside metals, a quarter of the coverage moved a line by 0.14 to 0.37 eV, or 14 to 27% of the species' change to the vacuum level. A line also depends on its structure: bonds 0.02 Å shorter moved one molecule's Hf 4f by 0.22 eV.", "substrate": {"about": "Its own lines are of a hole on one atom near the clean slab's middle, which is only 4 Å under its outermost atoms, moved by their initial-state shifts to the mean of that element's atoms there.", "binding_energy_eV": {"Al 2p3/2": {"r²SCAN": 77.52, "HSE06": 77.42, "PBEsol": 77.28}, "O 1s": {"r²SCAN": 534.24, "HSE06": 534.16, "PBEsol": 534.34}}, "standard_deviation_of_those_atoms'_levels_in_r²SCAN_eV": {"Al": 0.13, "O": 0.04}, "electronic_permittivity_in_the_slab's_middle_in_r²SCAN": 3.2, "change_of_the_vacuum_level_from_the_clean_face's_in_r²SCAN_eV": 1.89}, "lines": [{"line": "Ti 2p3/2", "atom": "Ti1", "which_is": "Ti in TiBr4, bonded to 4 Br, and to 3 O of the surface", "atoms_like_it_with_itself": 1, "bond_lengths_ang": {"Br": [2.49, 2.55, 2.56, 2.66], "surface O": [2.12, 2.17, 2.27]}, "height_over_the_clean_face's_outermost_heavy_atom_ang": 1.7, "rerun": "So r²SCAN and HSE06 were run again from r²SCAN's own ground state, which stops sooner, with less of that transfer, and those are the values here. Where a transfer is real, the first value may be the better one. PBEsol's correction for the images takes the new dipole too. At first r²SCAN gave 461.76 eV.", "doubt": "Its energy was slow to settle, probably as electrons drifted into a level that the hole pulls down. So every functional's value may include some or all of that transfer, and a measured line may be split, or lie higher. ", "binding_energy_eV": {"r²SCAN": 461.86, "HSE06": 461.9, "PBEsol": 461.45}, "shifts": [{"from": "free TiBr4's Ti bonded to 4 Br", "eV": {"r²SCAN": -2.28, "HSE06": -2.19, "PBEsol": -2.31}, "initial-state_part_in_r²SCAN_eV": -0.91, "final-state_part_in_r²SCAN_eV": -1.37}], "in_r²SCAN": {"bader_charge_without_and_with_the_hole_e": [2.05, 1.74], "species'_gain_of_bader_electrons_with_the_hole": 0.42, "correction_for_the_hole's_images_already_included_eV": 2.42}}, {"line": "Br 3d5/2", "atom": "Br2", "which_is": "Br in TiBr4, bonded to Ti", "atoms_like_it_with_itself": 4, "bond_lengths_ang": {"Ti": [2.49]}, "hydrogen_bonds": ["accepted from O, 2.29 Å from the H"], "height_over_the_clean_face's_outermost_heavy_atom_ang": 2.8, "binding_energy_eV": {"r²SCAN": 72.34, "HSE06": 72.37, "PBEsol": 72.42}, "shifts": [{"from": "free TiBr4's Br bonded to Ti", "eV": {"r²SCAN": -3.7, "HSE06": -3.72, "PBEsol": -3.62}, "initial-state_part_in_r²SCAN_eV": -2.71, "final-state_part_in_r²SCAN_eV": -0.99}], "in_r²SCAN": {"bader_charge_without_and_with_the_hole_e": [-0.53, 0.08], "species'_gain_of_bader_electrons_with_the_hole": 0.2, "range_of_the_like_atoms'_initial-state_shifts_from_this_one_eV": [-0.09, 0.06], "correction_for_the_hole's_images_already_included_eV": 2.48}}, {"line": "O 1s", "atom": "O3", "which_is": "surface O bonded to H and 2 Al, and to Ti of the species", "atoms_like_it_with_itself": 3, "bond_lengths_ang": {"H": [0.98], "Al": [1.9, 1.99], "species Ti": [2.17]}, "hydrogen_bonds": ["donated to O, 2.12 Å from the H", "donated to O, 2.02 Å from the H"], "height_over_the_clean_face's_outermost_heavy_atom_ang": 0.0, "binding_energy_eV": {"r²SCAN": 535.98, "HSE06": 535.96, "PBEsol": 535.96}, "shifts": [{"from": "the substrate's own line", "eV": {"r²SCAN": 1.74, "HSE06": 1.8, "PBEsol": 1.62}, "initial-state_part_in_r²SCAN_eV": 1.6, "final-state_part_in_r²SCAN_eV": 0.14}], "in_r²SCAN": {"bader_charge_without_and_with_the_hole_e": [-1.47, -0.94], "range_of_the_like_atoms'_initial-state_shifts_from_this_one_eV": [-0.16, 0.18], "correction_for_the_hole's_images_already_included_eV": 2.28}}], "agreement_of_the_functionals": {"shifts_whose_sign_they_agree_on": 3, "shifts_whose_sign_they_disagree_on": 0, "their_mean_span": "0.13 eV, or 5% of the shifts' mean size"}, "clean_face's_top_atoms'_binding_energies_in_r²SCAN_eV": ["O bonded to H and 2 Al, 0.0 Å deep: 535.89", "O bonded to 4 Al, 2.2 Å deep: 534.48"], "structure": {"about": "In Å, with z along the outward normal. The atoms with lines are numbered, and the rest of the species and the slab's nearest atoms follow.", "cell_ang": [[12.576, 0.0, 0.0], [-6.288, 10.891, 0.0], [0.0, 0.0, 20.0]], "atoms": ["Ti1 0.00 0.00 0.00", "Br2 1.59 1.58 1.10", "O3 1.38 -0.32 -1.65", "Br -1.73 -1.73 1.04", "Br -1.72 1.57 1.05", "Br 1.54 -1.72 1.08", "H 2.15 0.28 -1.60", "Al 1.85 -1.91 -2.59", "Al 0.05 0.17 -3.05", "O -1.03 -0.77 -1.69", "O -0.19 1.54 -1.65", "H -3.01 1.21 -0.79", "H 2.58 2.33 -0.83", "H 0.92 -3.13 -0.80", "H -2.11 -3.33 -0.77", "H -3.43 -1.60 -0.76", "H -0.89 -1.75 -1.69", "O 0.46 -1.44 -3.84", "H 3.42 -2.15 -0.77", "O 2.95 -0.94 -3.80", "O 1.23 1.31 -3.85", "H -1.09 1.93 -1.62", "O 0.67 -2.98 -1.73", "O 2.48 2.27 -1.78", "O 3.35 -2.35 -1.71", "O 4.27 0.10 -1.69", "H -1.82 3.96 -0.79", "O -3.00 1.16 -1.76", "Al 0.95 2.76 -2.56", "H 4.51 -0.12 -0.79"]}, "run_times": ["the ground state of a slab in VASP, in PBEsol and then r²SCAN and then HSE06, with its answer to a field (159 atoms): 1,584 s on 16 vCPUs (AMD EPYC).", "a core hole of a slab in VASP, in PBEsol and then r²SCAN and then HSE06, 3 runs (159 atoms): 1,056 to 1,627 s each on 16 vCPUs (AMD EPYC, Intel Xeon).", "a core hole of a slab in VASP, in r²SCAN and then HSE06 (159 atoms): 1,676 s on 16 vCPUs (Intel Xeon)."]}